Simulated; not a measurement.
{"formula": "PdSnSb", "space_group": "P2_1/c", "property": "band gap", "method": {"name": "HSE06, without phonons or spin–orbit coupling, but for the values that name the coupling", "program": "dft", "known_error": "In our tests HSE06 closed several narrow gaps, of up to 0.3 eV, and an optical one of 0.75 eV. A zero can also be false where the real crystal has a lower symmetry."}, "values": {"band_gap_eV": 0.0, "band_gap_with_spin_orbit_eV": 0.0}, "structure": {"cell": {"a": 6.795, "b": 6.755, "c": 6.906, "beta": 119.58}, "sites": [["Pd", "4e", 0.2409, 0.0038, 0.0076], ["Sn", "4e", 0.1577, 0.6424, 0.823], ["Sb", "4e", 0.3422, 0.1317, 0.6936]], "relaxed_in": "r²SCAN", "starting_structure": "a guess, made by putting other elements into another crystal's structure, and relaxing or resizing it with learned potentials"}, "ground_state": {"method": "r²SCAN", "program": "dft", "energy_above_hull_meV_per_atom": 0, "band_gap_eV": 0.0, "band_gap_with_spin_orbit_eV": 0.0, "magnetic_order": "none"}, "notes_on_the_results": {"notes": ["When HSE06 is made self-consistent with spin–orbit coupling, there is still no gap."]}, "run_times": {"this_property": ["HSE06 single point with band energies (12 atoms, 64 k-points, bands at 8 k-points): 45 s on 16 vCPUs (AMD EPYC).", "r²SCAN+SOC single point with band energies (12 atoms, 5×5×5 k-mesh, with a search for the band edges over many further k-points): 34 s on 16 vCPUs (AMD EPYC).", "HSE06+SOC single point with band energies (12 atoms, 64 k-points, bands at 3 k-points): 4.0 min on 32 vCPUs (AMD EPYC).", "Together these used 2.5 vCPU-hours."]}}